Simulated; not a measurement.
{"material": "amorphous HfTiO₄ on Ge", "family": "amorphous insulators on silicon, germanium and other cubic channels", "design": {"channel": "Ge", "host": "Ti", "guest": "Hf", "share": 0.5, "nitrogen": 0}, "what": "one cell of amorphous HfTiO₄", "formula": "Hf17Ti17O68", "method": "Quenched from the melt with the learned potential PET-MAD, which also gave the vibrations, and relaxed with its cell in r²SCAN (our DFT code). The gap with vibrations is from one snapshot, so its difference from the gap at rest is noisy. A gap is at Γ. It passes over one filled level for every 20 anions, and up to as many empty ones that are spread over fewer than ten atoms. The optical permittivity is from r²SCAN in VASP.", "check_against_measurements": {"summary": "This method failed its check, against internal photoemission from one group on 12 channels and photoemission from seven groups on silicon. Between channels, a change in the insulator's conduction edge over the channel's valence edge was 0.68 eV off (root mean square), where 0.5 was allowed and predicting no change gives 0.70. A change of insulator was 0.69 eV off for electrons, against 0.64, and 0.87 for holes, against 0.92. Without silica, both were about twice as far off as predicting no change. Against internal photoemission, the conduction edges of insulators other than silica lay 0.5 eV too low on silicon, on average, and 0.5 eV too high on germanium. Barriers for holes were 0.7 eV too high on average, and Al₂O₃'s and HfO₂'s on silicon 0.9 to 2.3 eV too high. Nine of the alloy channels weren't compared, SiGe among them. The channel's gap, which the barrier for electrons subtracts, is unchecked, as are the density, the permittivity and the bonds.", "properties": {}}, "caveats": ["By our own rule, a cell is partly crystallised if its cations' strongest Bragg peak is over half a perfect crystal's. Glassy ones have 0.15 to 0.4 of it, and some lie between.", "The hybrid's gaps of these glasses can miss those of real films by about 2 eV either way. Silica's is 9.9 eV against a measured 8.9 (Afanas'ev and Stesmans, 2000)."], "quench_ps": 13.8, "partly_crystallised": false, "density_g_cm3": 6.191, "optical_permittivity_zz": 4.449, "gap_ev": {"r2scan": 3.359, "hse06": 4.58, "dielectric_dependent_pbe0": 5.103, "dielectric_dependent_pbe0_with_vibrations": 5.148}, "cations": {"Hf": {"anions_around": 6.176, "median_bond_angstrom": 2.107}, "Ti": {"anions_around": 5.412, "median_bond_angstrom": 1.926}}, "largest_force_left_ev_angstrom": 0.03, "structure_from_learned_potential": {"lattice_angstrom": [[11.009, 0.0, 0.0], [0.0, 11.009, 0.0], [0.0, 0.0, 11.009]], "sites_fractional": [["Hf", 0.5815, 0.2883, 0.0076], ["O", 0.2344, 0.3709, 0.4934], ["Ti", 0.8413, 0.3902, 0.5149], ["O", 0.7263, 0.3976, 0.7716], ["Ti", 0.5938, 0.0784, 0.7677], ["O", 0.6673, 0.4134, 0.5232], ["O", 0.5887, 0.539, 0.2535], ["Ti", 0.9757, 0.1788, 0.3929], ["O", 0.9929, 0.793, 0.4991], ["O", 0.6631, 0.7379, 0.5553], ["O", 0.0051, 0.3404, 0.4452], ["Hf", 0.5829, 0.3363, 0.6754], ["O", 0.2599, 0.381, 0.257], ["O", 0.4188, 0.3954, 0.7012], ["O", 0.7873, 0.7911, 0.3686], ["Ti", 0.6284, 0.8507, 0.4365], ["Ti", 0.8457, 0.0801, 0.9003], ["Ti", 0.9522, 0.5156, 0.304], ["Hf", 0.9364, 0.7847, 0.8439], ["Hf", 0.4654, 0.6252, 0.9031], ["O", 0.0852, 0.7345, 0.7608], ["O", 0.1541, 0.8029, 0.3022], ["O", 0.2233, 0.9245, 0.4811], ["O", 0.6106, 0.1665, 0.6171], ["O", 0.8137, 0.2238, 0.4816], ["O", 0.6201, 0.617, 0.7921], ["O", 0.1513, 0.5146, 0.6734], ["O", 0.8864, 0.5996, 0.8739], ["O", 0.9991, 0.7541, 0.0282], ["Hf", 0.8683, 0.828, 0.1818], ["O", 0.1004, 0.5553, 0.3628], ["Ti", 0.1486, 0.1977, 0.8858], ["Ti", 0.6731, 0.7792, 0.7371], ["Hf", 0.1907, 0.7675, 0.1092], ["O", 0.0942, 0.4306, 0.9421], ["O", 0.129, 0.1407, 0.3579], ["O", 0.9235, 0.1794, 0.2311], ["Hf", 0.2226, 0.4015, 0.072], ["Hf", 0.8308, 0.3146, 0.1424], ["O", 0.9792, 0.9459, 0.2688], ["Hf", 0.6144, 0.3897, 0.3403], ["O", 0.3486, 0.7676, 0.1936], ["O", 0.9294, 0.9625, 0.8191], ["Hf", 0.9829, 0.5537, 0.0289], ["O", 0.2164, 0.0543, 0.8673], ["O", 0.8367, 0.7483, 0.6855], ["O", 0.9918, 0.1644, 0.9589], ["O", 0.1846, 0.9597, 0.0966], ["Ti", 0.7351, 0.5133, 0.8788], ["Ti", 0.8438, 0.7173, 0.5118], ["O", 0.3382, 0.6156, 0.7649], ["O", 0.9077, 0.639, 0.2042], ["O", 0.8109, 0.4039, 0.3168], ["O", 0.2839, 0.8549, 0.6989], ["O", 0.6735, 0.9427, 0.6829], ["Ti", 0.249, 0.496, 0.3798], ["O", 0.3505, 0.086, 0.2646], ["O", 0.4651, 0.3103, 0.3891], ["O", 0.4386, 0.0221, 0.742], ["Ti", 0.0917, 0.3783, 0.605], ["Hf", 0.3372, 0.9127, 0.8683], ["O", 0.3353, 0.1317, 0.5389], ["O", 0.5077, 0.8116, 0.8434], ["O", 0.5806, 0.4658, 0.9606], ["O", 0.5289, 0.7866, 0.3176], ["O", 0.6999, 0.8618, 0.1493], ["O", 0.454, 0.8882, 0.4983], ["O", 0.3738, 0.5993, 0.3346], ["Ti", 0.3319, 0.0937, 0.1075], ["O", 0.9969, 0.4156, 0.1706], ["Hf", 0.3234, 0.7865, 0.3839], ["Hf", 0.3077, 0.2211, 0.3869], ["O", 0.1587, 0.5838, 0.1089], ["Hf", 0.6024, 0.8775, 0.0023], ["O", 0.7419, 0.8008, 0.893], ["Hf", 0.0371, 0.0674, 0.1247], ["O", 0.6876, 0.9989, 0.4421], ["O", 0.2574, 0.6739, 0.5138], ["O", 0.2921, 0.7612, 0.9554], ["Ti", 0.0686, 0.9084, 0.4148], ["O", 0.8144, 0.4609, 0.031], ["O", 0.6662, 0.0269, 0.9171], ["Ti", 0.4923, 0.6653, 0.2172], ["O", 0.6505, 0.2977, 0.1871], ["O", 0.7579, 0.2206, 0.0024], ["O", 0.2814, 0.2939, 0.9142], ["O", 0.4359, 0.9775, 0.0191], ["O", 0.1807, 0.1978, 0.0852], ["O", 0.4306, 0.2254, 0.0805], ["O", 0.9286, 0.3949, 0.6488], ["Hf", 0.7836, 0.0726, 0.578], ["O", 0.5546, 0.2312, 0.8349], ["O", 0.3434, 0.499, 0.9692], ["Hf", 0.2742, 0.4349, 0.7949], ["O", 0.5342, 0.7012, 0.0553], ["O", 0.8761, 0.5615, 0.4677], ["O", 0.9551, 0.0399, 0.4973], ["Ti", 0.3529, 0.9792, 0.59], ["O", 0.1472, 0.2812, 0.7275], ["O", 0.8955, 0.9745, 0.0567], ["Ti", 0.2191, 0.6937, 0.6754], ["O", 0.7936, 0.14, 0.7538]]}, "structure_after_r2scan": {"lattice_angstrom": [[10.885, 0.058, 0.426], [0.058, 11.146, -0.044], [0.426, -0.044, 10.929]], "sites_fractional": [["Hf", 0.5874, 0.288, 0.0145], ["O", 0.2399, 0.3882, 0.4802], ["Ti", 0.841, 0.4025, 0.5177], ["O", 0.7317, 0.3887, 0.7745], ["Ti", 0.5896, 0.0718, 0.7735], ["O", 0.6639, 0.4118, 0.527], ["O", 0.6099, 0.5637, 0.2672], ["Ti", 0.982, 0.1935, 0.3885], ["O", 0.9895, 0.7898, 0.497], ["O", 0.6523, 0.7289, 0.5658], ["O", 0.0054, 0.3637, 0.4333], ["Hf", 0.584, 0.3306, 0.6857], ["O", 0.2646, 0.3903, 0.2391], ["O", 0.4134, 0.3753, 0.7074], ["O", 0.7854, 0.8027, 0.3765], ["Ti", 0.6107, 0.8744, 0.4784], ["Ti", 0.8346, 0.0688, 0.9035], ["Ti", 0.9655, 0.5125, 0.3017], ["Hf", 0.9266, 0.7778, 0.8354], ["Hf", 0.4539, 0.6045, 0.9145], ["O", 0.0929, 0.7334, 0.7667], ["O", 0.1768, 0.8148, 0.3133], ["O", 0.2072, 0.934, 0.5049], ["O", 0.6107, 0.1653, 0.6216], ["O", 0.8323, 0.2329, 0.5014], ["O", 0.6196, 0.6061, 0.798], ["O", 0.1588, 0.5181, 0.6722], ["O", 0.8878, 0.5922, 0.8668], ["O", 0.9508, 0.7538, 0.023], ["Hf", 0.8531, 0.8202, 0.1842], ["O", 0.1073, 0.5659, 0.3598], ["Ti", 0.1337, 0.1738, 0.8297], ["Ti", 0.6574, 0.7666, 0.7382], ["Hf", 0.2209, 0.7731, 0.1294], ["O", 0.105, 0.4461, 0.9357], ["O", 0.1401, 0.1704, 0.3845], ["O", 0.9415, 0.1762, 0.2257], ["Hf", 0.2059, 0.3642, 0.0707], ["Hf", 0.841, 0.3113, 0.138], ["O", 0.9945, 0.9243, 0.2494], ["Hf", 0.6227, 0.4091, 0.3416], ["O", 0.3853, 0.8141, 0.2014], ["O", 0.9363, 0.9543, 0.8321], ["Hf", 0.9843, 0.5652, 0.0271], ["O", 0.2061, 0.0333, 0.7843], ["O", 0.8316, 0.7474, 0.6813], ["O", 0.0034, 0.1497, 0.9483], ["O", 0.1835, 0.9365, 0.0437], ["Ti", 0.7407, 0.5066, 0.88], ["Ti", 0.8317, 0.7185, 0.5074], ["O", 0.3398, 0.5987, 0.7729], ["O", 0.9039, 0.6318, 0.2116], ["O", 0.8186, 0.3949, 0.3126], ["O", 0.3078, 0.8335, 0.7101], ["O", 0.6619, 0.9363, 0.6592], ["Ti", 0.2615, 0.5069, 0.3565], ["O", 0.3635, 0.0915, 0.276], ["O", 0.465, 0.3343, 0.3806], ["O", 0.4348, 0.022, 0.7578], ["Ti", 0.0921, 0.3986, 0.5902], ["Hf", 0.3264, 0.9059, 0.8784], ["O", 0.3323, 0.1448, 0.5558], ["O", 0.509, 0.8116, 0.8434], ["O", 0.5829, 0.4582, 0.9711], ["O", 0.531, 0.7845, 0.3652], ["O", 0.6729, 0.8224, 0.1571], ["O", 0.4417, 0.9194, 0.5188], ["O", 0.3727, 0.6188, 0.296], ["Ti", 0.3407, 0.1004, 0.1186], ["O", 0.016, 0.4109, 0.1583], ["Hf", 0.3378, 0.808, 0.3992], ["Hf", 0.3194, 0.2288, 0.4004], ["O", 0.1436, 0.6178, 0.1066], ["Hf", 0.5911, 0.8655, 0.0034], ["O", 0.7322, 0.7981, 0.8899], ["Hf", 0.0315, 0.0458, 0.1089], ["O", 0.6847, 0.0098, 0.431], ["O", 0.2797, 0.6787, 0.5134], ["O", 0.3188, 0.745, 0.9659], ["Ti", 0.0638, 0.9061, 0.4183], ["O", 0.823, 0.4556, 0.0321], ["O", 0.6603, 0.0193, 0.9209], ["Ti", 0.5248, 0.6936, 0.2221], ["O", 0.6541, 0.3079, 0.1874], ["O", 0.7669, 0.2153, 0.0019], ["O", 0.2457, 0.2605, 0.9009], ["O", 0.4296, 0.9833, 0.0145], ["O", 0.1825, 0.173, 0.1151], ["O", 0.4204, 0.2372, 0.0796], ["O", 0.9292, 0.4322, 0.6426], ["Hf", 0.7788, 0.0732, 0.567], ["O", 0.559, 0.2254, 0.8444], ["O", 0.3382, 0.4654, 0.9686], ["Hf", 0.2587, 0.4288, 0.7989], ["O", 0.5352, 0.6866, 0.0499], ["O", 0.8644, 0.5655, 0.4535], ["O", 0.9513, 0.0402, 0.4732], ["Ti", 0.3185, 0.9976, 0.6184], ["O", 0.1289, 0.2846, 0.7027], ["O", 0.8665, 0.9797, 0.0704], ["Ti", 0.2344, 0.6877, 0.6803], ["O", 0.7938, 0.1157, 0.7499]]}, "run_times": ["r²SCAN and HSE06 on the channel's crystal in our DFT code (8 atoms): 44 s on 16 vCPUs (Intel Xeon).", "melt, quench and vibrations of the glass with PET-MAD, 6 runs (102 atoms): 2,140 to 2,190 s each on 4 vCPUs (AMD EPYC).", "r²SCAN relaxation of the glass in our DFT code, 6 runs (102 atoms): 198 to 529 s each on 16 vCPUs (AMD EPYC, Intel Xeon).", "levels of the glass in our DFT code, once with HSE06 and twice with dielectric-dependent PBE0, 6 runs (102 atoms): 435 to 1,007 s each on 16 vCPUs (AMD EPYC, Intel Xeon).", "melt and quench of the insulator on the channel with PET-MAD, 10 runs (230 atoms): 632 to 1,403 s each on 16 vCPUs (AMD EPYC, Intel Xeon).", "r²SCAN relaxation of the stack in our DFT code, 10 runs (230 atoms): 281 to 1,574 s each on 16 vCPUs (AMD EPYC, Intel Xeon)."]}